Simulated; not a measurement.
{"formula": "ThIrSb", "space_group": "F-43m", "property": "relaxed structure and formation energy", "method": {"name": "r²SCAN+rVV10", "program": "our DFT code"}, "notes": ["A learned potential took the relaxation's first steps, and DFT finished it. No distortion of lower symmetry was looked for, except any that an order of spins or orbitals brings, so the crystal may be unstable against one.", "The values with spin–orbit coupling rest on a further run, with no atom moved. All the others leave it out. In our tests on ThN and ThTe, the coupling raised the formation energy by 0.01 eV per atom in our DFT code, but by 0.06 and 0.03 in VASP.", "The hull is built from a list of measured and predicted phases of these elements, in the same method. Most of those were relaxed by a learned potential and then loosely by DFT, which in a few left the potential's cell as it was.", "In our tests the cohesive energies of 22 transition metals missed by 0.4 eV per atom on average, and a compound carries its elements' errors in proportion.", "In our tests the cohesive energies of Th to Cm missed by up to 1 eV per atom.", "The formation energy is relative to fcc Th, fcc Ir and rhombohedral Sb.", "Thorium has no stable isotope, so this crystal is radioactive.", "Without spin–orbit coupling, a narrow gap in r²SCAN+rVV10 of a compound of Sb, Te, Hg or Tl can be too wide as well as too narrow."], "caution": "Some of these results are doubtful; see the notes after them.", "values": {"formation_energy_eV_per_atom": -1.023, "energy_above_hull_meV_per_atom": 0, "cohesive_energy_eV_per_atom": 6.6, "band_gap_eV": 0.55, "gap_is_direct": false, "least_direct_gap_eV": 0.62, "density_g_per_cm3": 11.99, "volume_Å3_per_atom": 25.21, "magnetic_order": "none", "formation_energy_with_spin_orbit_eV_per_atom": -1.021, "band_gap_with_spin_orbit_eV": 0.5, "least_direct_gap_with_spin_orbit_eV": 0.5, "dimensions_of_bonding": 3, "is_polar": false, "nearest_neighbours_Å": {"Ir–Sb": 2.91, "Th–Ir": 2.91}, "neighbours": {"Th": "4 Ir at 2.91 Å and 6 Sb at 3.36 Å", "Ir": "4 Th at 2.91 Å and 4 Sb at 2.91 Å", "Sb": "4 Ir at 2.91 Å and 6 Th at 3.36 Å"}, "lowest_mixture_of_other_formulas": [{"formula": "Th3Ir3Sb4", "space_group": "I-43d", "share_of_atoms": 0.833, "formation_energy_eV_per_atom": -0.983, "structure_is_by_analogy": true}, {"formula": "ThIr", "space_group": "Cmcm", "share_of_atoms": 0.167, "formation_energy_eV_per_atom": -1.051, "structure_is_from": "the Materials Project"}], "energy_above_that_mixture_meV_per_atom": -29}, "structure": {"cell": {"a": 6.713}, "sites": [["Th", "4a", 0, 0, 0], ["Ir", "4c", 0.25, 0.25, 0.25], ["Sb", "4b", 0.5, 0.5, 0.5]], "relaxed_in": "r²SCAN+rVV10", "before_relaxation": {"source": "a calculated one from the Alexandria database", "space_group": "F-43m", "cell": {"a": 6.757}, "sites": [["Th", "4a", 0, 0, 0], ["Ir", "4c", 0.25, 0.25, 0.25], ["Sb", "4b", 0.5, 0.5, 0.5]]}}, "notes_on_the_results": {"notes": ["With a gap as narrow as this crystal's, r²SCAN+rVV10 can put the wrong valley lowest, as it does in Ge.", "Another structure of this formula, one built by analogy with a form of CeIrSb, in space group Pnma, lies 36 meV per atom above the crystal.", "The relaxed crystal is itself among the listed phases, one built by analogy with a form of ThRhSb.", "No moments survive from a start with parallel spins.", "The band gap is indirect, from L to Γ. The least direct gap lies at Γ."], "on_the_method": {"known_error": "On compounds with a large volume per atom in our tests, it missed measured formation enthalpies by 0.06 eV per atom and volumes by 1.7% on average. Its competing phases and elements may have used any of our builds. Put on one zero, their energies agreed within 0.13 meV per atom in nine of ten, but about one magnetic run in fifty ended in another state."}}, "run_times": {"relaxation_and_ground_state": ["The learned potential PET-MAD, first guess at the structure, which DFT may not use (3 atoms): 14 s on 4 vCPUs (AMD EPYC).", "Our DFT code, r²SCAN+rVV10 single point, 3 runs (3 atoms): from 4 s (8×8×8 k-mesh) to 5 s (5×5×5 k-mesh, spin-polarised) on 4 vCPUs (Intel Xeon), summing to 13 s.", "Our DFT code, r²SCAN+rVV10 relaxation (3 atoms, 6×6×6 k-mesh, 4 steps): 7 s on 4 vCPUs (Intel Xeon).", "Our DFT code, r²SCAN+rVV10 single point with band energies, 3 runs (3 atoms, 7×7×7 k-mesh): from 4 s (bands at 19 k-points) to 5 s (bands at 7 k-points) on 4 vCPUs, summing to 14 s.", "Our DFT code, r²SCAN+rVV10+SOC single point with band energies (3 atoms, 6×6×6 k-mesh, bands at 7 k-points): 7 s on 4 vCPUs (Intel Xeon).", "Together these used 3.7 vCPU-minutes."]}}